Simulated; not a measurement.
{"series": "Mn in place of Ni at the grain boundaries of NiSi (MnP type)", "what_changes": "the boundary", "about": "These values are gathered from the members' own records, and the series may have further members that aren't given here. A pair of members is compared in the methods that have both. The methods disagree on it if two put it in opposite orders, each by more than any stated margin, and it's otherwise too close to tell if one is within that margin. Signs are counted likewise. A percentage is null where the mean size is within the margin. Agreement between methods doesn't show that they're right.", "quantities": [{"quantity": "segregation energy, in eV: the guest's lowest form at the boundary less its lowest in the bulk, so negative where it's bound", "methods_and_checks": ["r²SCAN relaxations, from a learned potential's search, with the other methods as single points on those structures, scaled to their own lattices. They're at 0 K, with one guest in a small periodic cell. A guest is kept to its named sort of site, in the bulk too, though it may prefer another. In our tests on 6 cases in conducting compounds, twice the area moved the lowest segregation energy by 0.03 eV on average (3% of the mean size, and at most 0.05 eV), and the change in the work of separation by 0.02 eV on average (2% of the mean size, and at most 0.03 eV). Harder searches on other potentials found a form over 0.05 eV lower, in the bulk or at the boundary, in 1 of 20 random cases, and on the faces in 1 of 20. The wider cells were of NiAl, RuAl and TiN, the searches were in those, ZrN and TaN, and neither had a silicide or an antisite. Too few measurements could be compared to pass or fail our segregation energies in conducting compounds. Against the only one, a loosely measured free energy in NiAl, r²SCAN bound the guest too strongly, by 438% of the measured size."], "members": [{"member": "(011) twin boundary"}, {"member": "(101) twin boundary", "r²SCAN": -0.04}, {"member": "(110) twin boundary", "r²SCAN": -0.14, "PBEsol": -0.09, "RPBE": -0.07}, {"member": "(111) twin boundary", "PBEsol": 0.01}]}, {"quantity": "change in the ideal work of separation, in eV for each guest, when the boundary is parted into two free faces, with the guest in its lowest form on or just under either face", "methods_and_checks": ["r²SCAN relaxations, from a learned potential's search, with the other methods as single points on those structures, scaled to their own lattices. They're at 0 K, with one guest in a small periodic cell. A guest is kept to its named sort of site, in the bulk too, though it may prefer another. In our tests on 6 cases in conducting compounds, twice the area moved the lowest segregation energy by 0.03 eV on average (3% of the mean size, and at most 0.05 eV), and the change in the work of separation by 0.02 eV on average (2% of the mean size, and at most 0.03 eV). Harder searches on other potentials found a form over 0.05 eV lower, in the bulk or at the boundary, in 1 of 20 random cases, and on the faces in 1 of 20. The wider cells were of NiAl, RuAl and TiN, the searches were in those, ZrN and TaN, and neither had a silicide or an antisite. Too few measurements could be compared to pass or fail our changes to cohesion in conducting compounds. r²SCAN had the right sign for 0 of 2 guests that mechanical tests find to strengthen NiAl's boundaries, or for 2 of 2 with the guest left where the cut finds it. No other compound was checked."], "members": [{"member": "(011) twin boundary"}, {"member": "(101) twin boundary", "r²SCAN": -0.72}, {"member": "(110) twin boundary", "note": "So its faces are metastable, and the value of a guest that disturbs them is unsure by up to about 0.3 eV.", "r²SCAN": -0.19, "PBEsol": 0.47, "RPBE": 0.37}, {"member": "(111) twin boundary", "r²SCAN": -0.32, "PBEsol": 0.37, "RPBE": 0.15}]}]}